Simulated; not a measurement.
{"formula": "Zr3Cu4Ge6", "space_group": "I4/mmm", "property": "plasma frequency and Fermi velocity", "method": {"name": "r²SCAN", "program": "The DFT code and BoltzTraP2 26.3.1", "known_error": "In our tests on 28 metals, its plasma frequencies missed the measured ones by 13% in the median and were mostly too high, most of all in the magnets Fe and FeSn, at 1.7 and 2.6 times the measured."}, "notes": ["BoltzTraP2 interpolated the bands from 641 irreducible k-points. The sums over the Fermi surface are at 300 K, without spin–orbit coupling. The plasma frequency is Drude's, unscreened. All electrons are taken to have one mean free path λ, which isn't calculated. Correlations that make electrons heavier are left out."], "values": {"plasma_frequency_eV": 3.56, "rms_fermi_velocity_1e5_m_per_s": 5.9, "resistivity_times_mean_free_path_1e-16_ohm_m2": 23.8, "lowest_plasma_frequency_eV": 2.37, "highest_plasma_frequency_eV": 4.03, "resistivity_times_mean_free_path_along_best_axis_1e-16_ohm_m2": 19.1, "resistivity_times_mean_free_path_along_worst_axis_1e-16_ohm_m2": 48.1}, "structure": {"cell": {"a": 3.793, "c": 28.989}, "sites": [["Zr", "2a", 0, 0, 0], ["Zr", "4e", 0, 0, 0.3254], ["Cu", "8g", 0, 0.5, 0.091], ["Ge", "4d", 0, 0.5, 0.25], ["Ge", "4e", 0, 0, 0.1461], ["Ge", "4e", 0, 0, 0.4584]], "relaxed_in": "r²SCAN", "starting_structure": "a calculated one, made by putting other elements into a structure from the Materials Project or the Crystallography Open Database and relaxing it with the learned potential PET-OMat"}, "ground_state": {"method": "r²SCAN", "program": "dft", "energy_above_hull_meV_per_atom": 17, "magnetic_order": "none"}, "notes_on_the_results": {"notes": ["The plasma frequency is 4.03 eV in the ab plane and 2.37 along c, with a root mean square of 3.56. On their own k-mesh, these sums have 0.22 states per eV and atom at the Fermi level.", "The resistivity times λ is 19.1 × 10⁻¹⁶ Ω m² in the ab plane and 48.1 along c, with a harmonic mean of 23.8."]}, "run_times": {"this_property": ["r²SCAN single point with band energies (13 atoms, 256 k-points, bands at 51 k-points): 22 s on 4 vCPUs (AMD EPYC).", "r²SCAN single point with band energies, 6 runs (13 atoms, 256 k-points): from 10 s (bands at 119 k-points) to 35 s (bands at 641 k-points) on 16 vCPUs (AMD EPYC), summing to 2.2 min.", "BoltzTraP2, band interpolation and Boltzmann transport, 4 runs (13 atoms): from 3 s (4 bands, 51 irreducible k-points) to 6 s (5 bands, 641 irreducible k-points) on 4 vCPUs (Intel Xeon), summing to 17 s.", "Together these used 38 vCPU-minutes."]}}